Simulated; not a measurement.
{"formula": "Cu3PS4", "space_group": "I-42m", "property": "band gap under pressure", "method": {"name": "r²SCAN, from cells of slightly less and more volume with the shape and atoms relaxed, at 0 K", "program": "dft", "known_error": "In our tests of r²SCAN on nine mostly stiff crystals without moments, the gap's dE/d ln V was on average 1.0 eV from the measured one and its dE/dP 7 meV per GPa, though a soft crystal's error per GPa can be many times that."}, "notes": ["The remaining notes are on the crystal's structure and ground state.", "r²SCAN puts Cu's and Ag's filled d levels too high, so such a compound's gap is typically 0.6 to 1.1 eV too narrow, and can close."], "values": {"gap_slope_with_pressure_meV_per_GPa": 22.6, "gap_slope_with_log_volume_eV": -2.0, "least_direct_gap_slope_with_log_volume_eV": -2.62, "hydrostatic_bulk_modulus_GPa": 88.7}, "structure": {"cell": {"a": 5.188, "c": 10.201}, "sites": [["Cu", "2a", 0, 0, 0], ["Cu", "4d", 0, 0.5, 0.25], ["P", "2b", 0, 0, 0.5], ["S", "8i", 0.232, 0.232, 0.3805]], "relaxed_in": "r²SCAN", "starting_structure": "a calculated one from the Open Quantum Materials Database"}, "ground_state": {"method": "r²SCAN", "program": "dft", "energy_above_hull_meV_per_atom": 6, "band_gap_eV": 1.26, "magnetic_order": "none"}, "notes_on_the_results": {"notes": ["With 2% less and more volume (steps of 0.02 in ln V), and the shape and atoms relaxed, the pressure changes by +1.86 and −1.69 GPa, which is a bulk modulus of 88.7 GPa. Each 1% of volume changes a by 0.34% and c by 0.32%.", "The r²SCAN gap changes by +41 meV when squeezed and by −40 meV when stretched, so dE/d ln V is −2.00 eV and dE/dP is 22.6 meV per GPa.", "The least direct gap changes by +53 meV when squeezed and by −52 meV when stretched, so its dE/d ln V is −2.62 eV and its dE/dP is 29.5 meV per GPa.", "The remaining notes are on the crystal's structure and ground state.", "The crystal lies 6 meV per atom above another structure of this formula, a measured one (COD 8104123) in space group Pmn2_1."]}, "run_times": {"this_property": ["r²SCAN relaxation in a fixed cell, 5 runs (8 atoms, 245 k-points): from 12 s (1 step) to 25 s (3 steps) on 4 vCPUs (AMD EPYC), summing to 91 s.", "r²SCAN single point with band energies, 3 runs (8 atoms, 75 k-points): from 11 s (bands at 22 k-points) to 14 s (bands at 41 k-points) on 4 vCPUs (AMD EPYC), summing to 36 s.", "Together these used 8.5 vCPU-minutes."]}}